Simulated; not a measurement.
{"formula": "CeZr2MoO8", "space_group": "Cmmm", "property": "magnetic ground state among collinear orders", "method": {"name": "r²SCAN+U (U = 1 eV on Ce and 2.7 eV on Mo)", "program": "dft", "known_error": "On oxides and halides of Ce and uranium we have tested it on only two measured magnets, which are too few to give its error."}, "notes": ["The moments are spins alone, and a site's is that within a sphere whose radius is about 0.4 of its atom's shortest bond. That holds only a third to three quarters of a 4d or 5d ion's spin.", "The gap in r²SCAN+U may be too narrow, but a U on Mo or W can also open a gap in a crystal that is really a metal."], "caution": "Some of these results are doubtful; see the notes after them.", "values": {"magnetic_order": "antiferromagnetic", "kind_of_order_is_decided_in_this_method": true, "net_moment_μB_per_formula_unit": 0.0, "site_moments_μB": {"Ce": [0.1, -0.1], "Mo": [1.12, -1.12]}, "list_of_orders": [{"order": "the ground state's order (spins opposed in half of the Mo–Mo pairs at 4.90 Å and none at 6.61 Å)", "energy_meV_per_magnetic_atom": -1.8}, {"order": "parallel spins", "energy_meV_per_magnetic_atom": 0}, {"order": "spins opposed in all of the Mo–Mo pairs at 4.90 Å and none at 6.61 Å", "energy_meV_per_magnetic_atom": 1.4}, {"order": "spins opposed in half of the Mo–Mo pairs at 4.90 Å and all at 6.61 Å", "energy_meV_per_magnetic_atom": 6.5}]}, "structure": {"cell": {"a": 6.926, "b": 6.935, "c": 6.607}, "sites": [["Ce", "2a", 0, 0, 0], ["Zr", "4l", 0, 0.5, 0.2562], ["Mo", "2d", 0, 0, 0.5], ["O", "4i", 0, 0.3179, 0], ["O", "4j", 0, 0.2964, 0.5], ["O", "8o", 0.1998, 0, 0.272]], "relaxed_in": "r²SCAN+U (U = 1 eV on Ce and 2.7 eV on Mo)", "starting_structure": "a calculated one from the Alexandria database"}, "ground_state": {"method": "r²SCAN+U", "program": "dft", "energy_above_hull_meV_per_atom": 120}, "notes_on_the_results": {"notes": ["By their coarse meshes of k-points, the list's energies can be several meV off.", "Spins are opposed in half of the Mo–Mo pairs at 4.90 Å and in none at 6.61 Å. The spins form alternating (110) layers, 4.9 Å apart.", "This is the lowest state found from seven collinear starts. The list's distances and energies, per Mo, are from rougher runs with fewer k-points, on the structure relaxed from parallel spins. With the full k-points, and relaxed only where that promised a gain, this state lies 1.8 meV per Mo below parallel spins. Relaxing this order promised next to no gain, so its structure is the one to which the parallel start relaxed. The list leaves out further states, from +8.3 up.", "The electrons with a U may settle in several states, and this is the lowest that a search found in this cell."]}}